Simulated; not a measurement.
{"formula": "La4SnSbSe2", "space_group": "P2/m", "property": "orbital make-up of the electronic states", "method": {"name": "r²SCAN+rVV10, with Löwdin's projections of the states", "program": "our DFT code", "known_error": "In our tests on 61 crystals, our DFT code and VASP agreed within 0.05 eV on a centre and 1 point on a share nine times in ten, but another choice of orbitals often changes a share by 10 to 60% of itself, and typically moves a centre by 0.1 eV, or by 0.3 for an early metal's d and 0.7 for a metal's p."}, "notes": ["Our DFT code projects the states on free atoms' orbitals, made orthogonal by Löwdin's method, and our own script averages over energy, so counts and shares are approximate.", "A shell's centre is the mean energy of the middle 80% of its filled states, over all its element's atoms, and its marks are the means around their 10% and 90% points. Its count includes its share of the bonds, so a formally empty shell has one too.", "Energies are from the Fermi level, and states are counted down to −12 eV, or −17 for La 5d, Sn 5s, Sn 5p, Sb 5s, Sb 5p and Se 4p. A shell may have gaps between its marks, so its centre is a mean and needn't be a level. Weight in a distant band can pull a mark far out, and the centre too.", "Densities of states are of both spins, and are converged to about 5%, except beside narrow peaks and in dips. Those at the Fermi level are averaged over about 0.1 eV, so beside a steep edge they take in its tail.", "The rest of the states lies in shells that aren't named, such as most elements' outer s, or in no orbital, as between the atoms. Most metals' empty p shells aren't projected on, so their neighbours' counts and shares take in part of that weight.", "The d shell of La is wide enough to take in part of the neighbours' states, so its weight in the filled states and at the Fermi level can be too high.", "The f shell of La is empty in the free atom, so its count is mixed in from other states, and its weight in the filled states and at the Fermi level depends much on the projection.", "These states are calculated without spin–orbit coupling, which would split Sb 5p, Se 4p and Sn 5p."], "structure": {"cell": {"a": 7.694, "b": 4.502, "c": 7.791, "beta": 109.69}, "sites": [["La", "2m", 0.2565, 0, 0.7543], ["La", "2n", 0.2559, 0.5, 0.2502], ["Sn", "1a", 0, 0, 0], ["Sb", "1f", 0, 0.5, 0.5], ["Se", "1e", 0.5, 0.5, 0], ["Se", "1g", 0.5, 0, 0.5]], "relaxed_in": "r²SCAN+rVV10", "starting_structure": "a calculated one from the Alexandria database"}, "values": {"filled_shells": {"La 5d": {"electrons_per_atom": 2.0, "centre_eV": -2.63, "lower_mark_eV": null, "upper_mark_eV": -0.6}, "La 4f": {"electrons_per_atom": 0.2, "centre_eV": -1.92, "lower_mark_eV": -4.4, "upper_mark_eV": -0.3}, "Sn 5s": {"electrons_per_atom": 1.3, "centre_eV": -6.79, "lower_mark_eV": -6.9, "upper_mark_eV": -5.9}, "Sn 5p": {"electrons_per_atom": 3.0, "centre_eV": -1.24, "lower_mark_eV": -2.2, "upper_mark_eV": -0.7}, "Sb 5s": {"electrons_per_atom": 1.5, "centre_eV": -9.1, "lower_mark_eV": -9.2, "upper_mark_eV": -8.8}, "Sb 5p": {"electrons_per_atom": 3.7, "centre_eV": -2.26, "lower_mark_eV": -2.9, "upper_mark_eV": -1.6}, "Se 4p": {"electrons_per_atom": 4.5, "centre_eV": -4.09, "lower_mark_eV": -4.6, "upper_mark_eV": -3.4}}, "states_at_the_fermi_level_per_eV_per_atom": 0.31, "mean_states_per_eV_per_atom_in_ranges_from_the_fermi_level": {"−1.5 to 0 eV": 0.55, "−0.3 to 0 eV": 0.27, "0 to 0.3 eV": 0.42, "0 to 1.5 eV": 0.81}, "shares_at_the_fermi_level_percent": {"La 5d": 70, "La 4f": 12, "Sn 5p": 7, "Se 4p": 4, "Sb 5p": 3, "the rest": 4}, "states_at_the_fermi_level_per_eV_per_atom_of_its_element": {"La 5d": 0.43, "La 4f": 0.073, "Sn 5s": 0.001, "Sn 5p": 0.17, "Sb 5s": 0.001, "Sb 5p": 0.074, "Se 4p": 0.046}}, "ground_state": {"method": "r²SCAN+rVV10", "program": "our DFT code", "energy_above_hull_meV_per_atom": 15, "magnetic_order": "none"}, "notes_on_the_results": {"notes": ["Part of La 5d lies far down, among the s bands, which pull its lower mark down to −7.4 eV, so that isn't given as a value.", "Within 1.5 eV of the Fermi level the density of states, per eV and atom and averaged over about 0.1 eV, is highest (2.04) at the upper end of that range. Within 1.5 eV of the Fermi level it is lowest (0.14) at −0.45 eV."]}, "run_times": {"this_property": ["Our DFT code, r²SCAN+rVV10 single point with density of states (8 atoms, 200 k-points, 1,215-point k-mesh for the density of states): 35 s on 16 vCPUs (AMD EPYC)."]}}